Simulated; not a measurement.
{"material": "amorphous Zr₀.₇Nb₀.₃O₁.₃₁N₀.₅₆ on GaN", "family": "amorphous insulators on GaN and silicon carbide", "design": {"channel": "GaN", "host": "Zr", "guest": "Nb", "share": 0.3, "nitrogen": 0.3}, "what": "one periodic stack of amorphous Zr₀.₇Nb₀.₃O₁.₃₁N₀.₅₆ and GaN(0001), with two interfaces", "formula": "Ga120Nb11Zr26H18N143O54", "method": "Quenched from the melt with the learned potential PET-MAD, and partly relaxed in r²SCAN with the channel's inner planes held. The barriers use this stack's line-up, HSE06 edges for the channel, and dielectric-dependent PBE0 edges for the vibrating glass. The channel is two mirrored halves, whose backs are capped with hydrogen and face each other across a gap.", "check_against_measurements": {"summary": "Barriers for holes were compared with 18 photoemission values from three groups, mostly of simple oxides on GaN. A change of insulator within one group's values was 0.63 eV off, against 1.03 eV for predicting no change, but among the metal oxides alone it was hardly better than predicting no change. Barriers for electrons failed the same check (1.6 eV off, no better than no change), and oxynitrides, the interface's own dipole and the other properties are unchecked.", "properties": {"barrier for holes": {"bar": "missed, with an error in a change of 0.63 eV, where 0.5 was allowed and predicting no change gives 1.03", "least_change_taken_as_resolved": "0.65 eV"}}, "failed": {"barrier for electrons": "an error in a change of 1.63 eV, against a bar of 0.50 and 1.60 for predicting no change"}}, "known_limit": "Against 12 measured cases on GaN and SiC, ten of this method's conduction edges were within about 0.8 eV, as often high as low. MgO's was about 3 eV too low, and that of an oxide of Al and Ti 1.5 eV too high. So a change in the barrier for electrons between insulators was no better than predicting none.", "caveats": ["By our own rule, a cell is partly crystallised if its cations' strongest Bragg peak is over half a perfect crystal's. Glassy ones have 0.15 to 0.4 of it, and some lie between.", "The hybrid's gaps of these glasses can miss those of real films by about 2 eV either way. Silica's is 9.9 eV against a measured 8.9 (Afanas'ev and Stesmans, 2000), and MgO's barriers on GaN are 2.3 eV for holes and 0.1 for electrons, against a measured 1.2 and 2.8 (Supardan and colleagues, 2019)."], "against_photoemission": "This very pair wasn't compared. In the check's ZrO₂ on GaN, the insulator's conduction edge over the channel's valence edge is 0.32 eV below one group's measured value, and the barrier for holes is 0.75 eV above one group's measured value. Nitrogen moves the valence edge, and this design may miss by another amount.", "quench_ps": 13.8, "partly_crystallised": false, "strongest_bragg_peak_of_the_cations": 0.484, "barriers_ev": {"electrons": 0.031, "holes": 0.235}, "r2scan_gap_at_one_k_point_ev": 2.344, "largest_force_left_ev_angstrom": 0.047, "structure_from_learned_potential": {"lattice_angstrom": [[9.567, 5.524, 0.0], [-9.567, 5.524, 0.0], [0.0, 0.0, 46.438]], "sites_fractional": [["Ga", 0.9942, 0.4998, 0.601], ["Ga", 0.1624, 0.8329, 0.6034], ["Ga", 0.9954, 0.0033, 0.6052], ["Ga", 0.1618, 0.3349, 0.6025], ["Ga", 0.3288, 0.6692, 0.6026], ["Ga", 0.3304, 0.1687, 0.6063], ["Ga", 0.498, 0.502, 0.6041], ["Ga", 0.6608, 0.8341, 0.6031], ["Ga", 0.4954, 1.0, 0.6022], ["Ga", 0.664, 0.3376, 0.6047], ["Ga", 0.8338, 0.6729, 0.6074], ["Ga", 0.8269, 0.1685, 0.605], ["N", 0.163, 0.6677, 0.5888], ["N", 0.3286, 0.0024, 0.5906], ["N", 0.1638, 0.1673, 0.5913], ["N", 0.331, 0.5015, 0.5903], ["N", 0.4961, 0.8338, 0.5893], ["N", 0.4948, 0.3338, 0.5908], ["N", 0.6666, 0.6692, 0.5908], ["N", 0.8283, 0.0015, 0.5907], ["N", 0.6623, 0.1693, 0.59], ["N", 0.8293, 0.5059, 0.5905], ["N", 0.9967, 0.8373, 0.5913], ["N", 0.9934, 0.3314, 0.5891], ["Ga", 0.1665, 0.6671, 0.5475], ["Ga", 0.3324, 0.0007, 0.5485], ["Ga", 0.1666, 0.1661, 0.5488], ["Ga", 0.3335, 0.5001, 0.5482], ["Ga", 0.4999, 0.8335, 0.5476], ["Ga", 0.4991, 0.3329, 0.5488], ["Ga", 0.6674, 0.6668, 0.5487], ["Ga", 0.833, 0.0005, 0.5486], ["Ga", 0.6668, 0.1675, 0.5483], ["Ga", 0.832, 0.5012, 0.5485], ["Ga", 0.9988, 0.8335, 0.5489], ["Ga", 0.9988, 0.3325, 0.5477], ["N", 0.0, 0.5, 0.5345], ["N", 0.1667, 0.8333, 0.5345], ["N", 0.0, 0.0, 0.5345], ["N", 0.1667, 0.3333, 0.5345], ["N", 0.3333, 0.6667, 0.5345], ["N", 0.3333, 0.1667, 0.5345], ["N", 0.5, 0.5, 0.5345], ["N", 0.6667, 0.8333, 0.5345], ["N", 0.5, 0.0, 0.5345], ["N", 0.6667, 0.3333, 0.5345], ["N", 0.8333, 0.6667, 0.5345], ["N", 0.8333, 0.1667, 0.5345], ["Ga", 0.0, 0.5, 0.4923], ["Ga", 0.1667, 0.8333, 0.4923], ["Ga", 0.0, 0.0, 0.4923], ["Ga", 0.1667, 0.3333, 0.4923], ["Ga", 0.3333, 0.6667, 0.4923], ["Ga", 0.3333, 0.1667, 0.4923], ["Ga", 0.5, 0.5, 0.4923], ["Ga", 0.6667, 0.8333, 0.4923], ["Ga", 0.5, 0.0, 0.4923], ["Ga", 0.6667, 0.3333, 0.4923], ["Ga", 0.8333, 0.6667, 0.4923], ["Ga", 0.8333, 0.1667, 0.4923], ["N", 0.1667, 0.6667, 0.4786], ["N", 0.3333, 1.0, 0.4786], ["N", 0.1667, 0.1667, 0.4786], ["N", 0.3333, 0.5, 0.4786], ["N", 0.5, 0.8333, 0.4786], ["N", 0.5, 0.3333, 0.4786], ["N", 0.6667, 0.6667, 0.4786], ["N", 0.8333, 1.0, 0.4786], ["N", 0.6667, 0.1667, 0.4786], ["N", 0.8333, 0.5, 0.4786], ["N", 0.0, 0.8333, 0.4786], ["N", 1.0, 0.3333, 0.4786], ["Ga", 0.1667, 0.6667, 0.4364], ["Ga", 0.3333, 1.0, 0.4364], ["Ga", 0.1667, 0.1667, 0.4364], ["Ga", 0.3333, 0.5, 0.4364], ["Ga", 0.5, 0.8333, 0.4364], ["Ga", 0.5, 0.3333, 0.4364], ["Ga", 0.6667, 0.6667, 0.4364], ["Ga", 0.8333, 1.0, 0.4364], ["Ga", 0.6667, 0.1667, 0.4364], ["Ga", 0.8333, 0.5, 0.4364], ["Ga", 0.0, 0.8333, 0.4364], ["Ga", 1.0, 0.3333, 0.4364], ["N", 0.0, 0.5, 0.4226], ["N", 0.1667, 0.8333, 0.4226], ["N", 0.0, 0.0, 0.4226], ["N", 0.1667, 0.3333, 0.4226], ["N", 0.3333, 0.6667, 0.4226], ["N", 0.3333, 0.1667, 0.4226], ["N", 0.5, 0.5, 0.4226], ["N", 0.6667, 0.8333, 0.4226], ["N", 0.5, 0.0, 0.4226], ["N", 0.6667, 0.3333, 0.4226], ["N", 0.8333, 0.6667, 0.4226], ["N", 0.8333, 0.1667, 0.4226], ["Ga", 0.0, 0.5, 0.3805], ["Ga", 0.1667, 0.8333, 0.3805], ["Ga", 0.0, 0.0, 0.3805], ["Ga", 0.1667, 0.3333, 0.3805], ["Ga", 0.3333, 0.6667, 0.3805], ["Ga", 0.3333, 0.1667, 0.3805], ["Ga", 0.5, 0.5, 0.3805], ["Ga", 0.6667, 0.8333, 0.3805], ["Ga", 0.5, 0.0, 0.3805], ["Ga", 0.6667, 0.3333, 0.3805], ["Ga", 0.8333, 0.6667, 0.3805], ["Ga", 0.8333, 0.1667, 0.3805], ["N", 0.1667, 0.6667, 0.3667], ["N", 0.3333, 1.0, 0.3667], ["N", 0.1667, 0.1667, 0.3667], ["N", 0.3333, 0.5, 0.3667], ["N", 0.5, 0.8333, 0.3667], ["N", 0.5, 0.3333, 0.3667], ["N", 0.6667, 0.6667, 0.3667], ["N", 0.8333, 1.0, 0.3667], ["N", 0.6667, 0.1667, 0.3667], ["N", 0.8333, 0.5, 0.3667], ["N", 0.0, 0.8333, 0.3667], ["N", 1.0, 0.3333, 0.3667], ["H", 0.3333, 1.0, 0.3447], ["H", 0.1667, 0.1667, 0.3447], ["H", 0.3333, 0.5, 0.3447], ["H", 0.5, 0.8333, 0.3447], ["H", 0.6667, 0.6667, 0.3447], ["H", 0.6667, 0.1667, 0.3447], ["H", 0.8333, 0.5, 0.3447], ["H", 0.0, 0.8333, 0.3447], ["H", 1.0, 0.3333, 0.3447], ["Ga", 0.0041, 0.504, 0.0005], ["Ga", 0.1717, 0.8389, 0.0016], ["Ga", 0.002, 0.0021, 0.0012], ["Ga", 0.1725, 0.3392, 0.0012], ["Ga", 0.3381, 0.6761, 0.0003], ["Ga", 0.3337, 0.1705, 0.0014], ["Ga", 0.5078, 0.5056, 0.9997], ["Ga", 0.6699, 0.8385, 0.0], ["Ga", 0.5039, 0.0062, 0.0018], ["Ga", 0.6704, 0.3363, 0.9997], ["Ga", 0.8393, 0.6698, 0.0008], ["Ga", 0.8396, 0.1707, 0.9957], ["N", 0.17, 0.6699, 0.0145], ["N", 0.3359, 0.0047, 0.0151], ["N", 0.1679, 0.171, 0.0147], ["N", 0.3406, 0.5076, 0.0129], ["N", 0.5043, 0.8389, 0.0143], ["N", 0.504, 0.3389, 0.0138], ["N", 0.6724, 0.6705, 0.0136], ["N", 0.8356, 0.0053, 0.0133], ["N", 0.6743, 0.1701, 0.0133], ["N", 0.8361, 0.5032, 0.0142], ["N", 0.0033, 0.8362, 0.0142], ["N", 0.0037, 0.3367, 0.0132], ["Ga", 0.1669, 0.6666, 0.0562], ["Ga", 0.3338, 0.0006, 0.0566], ["Ga", 0.1669, 0.1672, 0.0564], ["Ga", 0.3346, 0.5011, 0.0557], ["Ga", 0.5007, 0.834, 0.0561], ["Ga", 0.501, 0.3343, 0.0558], ["Ga", 0.6674, 0.6671, 0.0558], ["Ga", 0.8334, 0.0016, 0.0554], ["Ga", 0.6688, 0.1674, 0.0554], ["Ga", 0.8335, 0.5002, 0.056], ["Ga", 0.0003, 0.8336, 0.0563], ["Ga", 0.9994, 0.3328, 0.0554], ["N", 0.0, 0.5, 0.0697], ["N", 0.1667, 0.8333, 0.0697], ["N", 0.0, 0.0, 0.0697], ["N", 0.1667, 0.3333, 0.0697], ["N", 0.3333, 0.6667, 0.0697], ["N", 0.3333, 0.1667, 0.0697], ["N", 0.5, 0.5, 0.0697], ["N", 0.6667, 0.8333, 0.0697], ["N", 0.5, 0.0, 0.0697], ["N", 0.6667, 0.3333, 0.0697], ["N", 0.8333, 0.6667, 0.0697], ["N", 0.8333, 0.1667, 0.0697], ["Ga", 0.0, 0.5, 0.1119], ["Ga", 0.1667, 0.8333, 0.1119], ["Ga", 0.0, 0.0, 0.1119], ["Ga", 0.1667, 0.3333, 0.1119], ["Ga", 0.3333, 0.6667, 0.1119], ["Ga", 0.3333, 0.1667, 0.1119], ["Ga", 0.5, 0.5, 0.1119], ["Ga", 0.6667, 0.8333, 0.1119], ["Ga", 0.5, 0.0, 0.1119], ["Ga", 0.6667, 0.3333, 0.1119], ["Ga", 0.8333, 0.6667, 0.1119], ["Ga", 0.8333, 0.1667, 0.1119], ["N", 0.1667, 0.6667, 0.1256], ["N", 0.3333, 1.0, 0.1256], ["N", 0.1667, 0.1667, 0.1256], ["N", 0.3333, 0.5, 0.1256], ["N", 0.5, 0.8333, 0.1256], ["N", 0.5, 0.3333, 0.1256], ["N", 0.6667, 0.6667, 0.1256], ["N", 0.8333, 1.0, 0.1256], ["N", 0.6667, 0.1667, 0.1256], ["N", 0.8333, 0.5, 0.1256], ["N", 0.0, 0.8333, 0.1256], ["N", 1.0, 0.3333, 0.1256], ["Ga", 0.1667, 0.6667, 0.1678], ["Ga", 0.3333, 1.0, 0.1678], ["Ga", 0.1667, 0.1667, 0.1678], ["Ga", 0.3333, 0.5, 0.1678], ["Ga", 0.5, 0.8333, 0.1678], ["Ga", 0.5, 0.3333, 0.1678], ["Ga", 0.6667, 0.6667, 0.1678], ["Ga", 0.8333, 1.0, 0.1678], ["Ga", 0.6667, 0.1667, 0.1678], ["Ga", 0.8333, 0.5, 0.1678], ["Ga", 0.0, 0.8333, 0.1678], ["Ga", 1.0, 0.3333, 0.1678], ["N", 0.0, 0.5, 0.1816], ["N", 0.1667, 0.8333, 0.1816], ["N", 0.0, 0.0, 0.1816], ["N", 0.1667, 0.3333, 0.1816], ["N", 0.3333, 0.6667, 0.1816], ["N", 0.3333, 0.1667, 0.1816], ["N", 0.5, 0.5, 0.1816], ["N", 0.6667, 0.8333, 0.1816], ["N", 0.5, 0.0, 0.1816], ["N", 0.6667, 0.3333, 0.1816], ["N", 0.8333, 0.6667, 0.1816], ["N", 0.8333, 0.1667, 0.1816], ["Ga", 0.0, 0.5, 0.2237], ["Ga", 0.1667, 0.8333, 0.2237], ["Ga", 0.0, 0.0, 0.2237], ["Ga", 0.1667, 0.3333, 0.2237], ["Ga", 0.3333, 0.6667, 0.2237], ["Ga", 0.3333, 0.1667, 0.2237], ["Ga", 0.5, 0.5, 0.2237], ["Ga", 0.6667, 0.8333, 0.2237], ["Ga", 0.5, 0.0, 0.2237], ["Ga", 0.6667, 0.3333, 0.2237], ["Ga", 0.8333, 0.6667, 0.2237], ["Ga", 0.8333, 0.1667, 0.2237], ["N", 0.1667, 0.6667, 0.2375], ["N", 0.3333, 1.0, 0.2375], ["N", 0.1667, 0.1667, 0.2375], ["N", 0.3333, 0.5, 0.2375], ["N", 0.5, 0.8333, 0.2375], ["N", 0.5, 0.3333, 0.2375], ["N", 0.6667, 0.6667, 0.2375], ["N", 0.8333, 1.0, 0.2375], ["N", 0.6667, 0.1667, 0.2375], ["N", 0.8333, 0.5, 0.2375], ["N", 0.0, 0.8333, 0.2375], ["N", 1.0, 0.3333, 0.2375], ["H", 0.3333, 1.0, 0.2595], ["H", 0.1667, 0.1667, 0.2595], ["H", 0.3333, 0.5, 0.2595], ["H", 0.5, 0.8333, 0.2595], ["H", 0.6667, 0.6667, 0.2595], ["H", 0.6667, 0.1667, 0.2595], ["H", 0.8333, 0.5, 0.2595], ["H", 0.0, 0.8333, 0.2595], ["H", 1.0, 0.3333, 0.2595], ["O", 0.6401, 0.8203, 0.6441], ["N", 0.4444, 0.7762, 0.6974], ["O", 0.0089, 0.5019, 0.6405], ["O", 0.6832, 0.5216, 0.7531], ["O", 0.4169, 0.0134, 0.91], ["N", 0.351, 0.4271, 0.8519], ["Zr", 0.9804, 0.1919, 0.6672], ["Zr", 0.8271, 0.3374, 0.9365], ["N", 0.457, 0.054, 0.6937], ["Zr", 0.0244, 0.5163, 0.723], ["O", 0.2168, 0.5637, 0.7409], ["N", 0.1745, 0.8256, 0.9602], ["Zr", 0.0362, 0.1676, 0.9398], ["O", 0.9169, 0.0731, 0.7549], ["N", 0.3466, 0.696, 0.9587], ["N", 0.8147, 0.1672, 0.6461], ["O", 0.0536, 0.6997, 0.7411], ["Zr", 0.9602, 0.9208, 0.8817], ["O", 0.7827, 0.865, 0.9061], ["Zr", 0.4651, 0.3641, 0.8279], ["O", 0.3251, 0.1717, 0.6464], ["O", 0.4779, 0.7284, 0.7803], ["O", 0.0567, 0.9314, 0.7532], ["Nb", 0.4119, 0.7458, 0.7394], ["O", 0.1851, 0.714, 0.9124], ["Zr", 0.25, 0.4085, 0.7197], ["O", 0.2518, 0.4287, 0.9037], ["Zr", 0.4594, 0.8519, 0.8141], ["N", 0.3313, 0.6747, 0.6439], ["N", 0.1437, 0.6564, 0.688], ["Nb", 0.5393, 0.0566, 0.7301], ["O", 0.518, 0.5331, 0.9577], ["O", 0.6765, 0.2657, 0.9018], ["O", 0.0094, 0.0125, 0.9619], ["O", 0.8546, 0.6843, 0.9584], ["O", 0.4654, 0.0328, 0.8305], ["O", 0.6694, 0.9812, 0.8034], ["O", 0.8771, 0.0342, 0.6968], ["O", 0.9726, 0.0138, 0.6454], ["Zr", 0.4841, 0.19, 0.9386], ["Zr", 0.7365, 0.4656, 0.8811], ["Nb", 0.7044, 0.3831, 0.7284], ["O", 0.555, 0.2039, 0.7515], ["O", 0.9153, 0.5153, 0.9055], ["O", 0.4739, 0.6819, 0.9027], ["Zr", 0.3511, 0.5321, 0.94], ["O", 0.6687, 0.5724, 0.9005], ["Nb", 0.2601, 0.9865, 0.8327], ["O", 0.6392, 0.5641, 0.8181], ["N", 0.9871, 0.5183, 0.96], ["O", 0.8576, 0.3986, 0.7493], ["O", 0.517, 0.523, 0.644], ["N", 0.8358, 0.5375, 0.7036], ["Zr", 0.6621, 0.5005, 0.6686], ["Zr", 0.1775, 0.8485, 0.7714], ["O", 0.5345, 0.3453, 0.7], ["Zr", 0.275, 0.2632, 0.8841], ["Zr", 0.6344, 0.8423, 0.8747], ["O", 0.416, 0.3845, 0.7885], ["Nb", 0.3317, 0.5737, 0.869], ["N", 0.3573, 0.8808, 0.747], ["O", 0.6402, 0.675, 0.6893], ["N", 0.3262, 0.1596, 0.8512], ["N", 0.8444, 0.6954, 0.6494], ["O", 0.1388, 0.3395, 0.6421], ["N", 0.6687, 0.323, 0.9595], ["Nb", 0.0131, 0.0272, 0.7255], ["O", 0.7108, 0.2208, 0.7072], ["Zr", 0.332, 0.1521, 0.687], ["O", 0.6713, 0.8223, 0.9611], ["Zr", 0.6466, 0.1724, 0.6642], ["O", 0.4751, 0.0057, 0.962], ["N", 0.0608, 0.3766, 0.6971], ["O", 0.1944, 0.9375, 0.6898], ["O", 0.9968, 0.7855, 0.9023], ["N", 0.6186, 0.9324, 0.7396], ["O", 0.328, 0.4936, 0.6831], ["Nb", 0.3325, 0.8449, 0.9399], ["N", 0.1829, 0.1914, 0.7115], ["O", 0.2387, 0.0261, 0.7947], ["O", 0.165, 0.5708, 0.861], ["O", 0.4886, 0.9935, 0.6422], ["N", 0.7568, 0.7762, 0.7754], ["Zr", 0.8744, 0.7102, 0.7458], ["N", 0.6616, 0.3434, 0.6452], ["Zr", 0.0143, 0.7413, 0.6782], ["Zr", 0.5228, 0.117, 0.8727], ["O", 0.0515, 0.8726, 0.8452], ["O", 0.1929, 0.3505, 0.9601], ["O", 0.2675, 0.8659, 0.8636], ["O", 0.6323, 0.0155, 0.8735], ["O", 0.7996, 0.8526, 0.8498], ["Zr", 0.3285, 0.8594, 0.6712], ["N", 0.4685, 0.7329, 0.8461], ["O", 0.9642, 0.7232, 0.7898], ["O", 0.8797, 0.6044, 0.8515], ["O", 0.2572, 0.8022, 0.8063], ["N", 0.9205, 0.831, 0.7067], ["Zr", 0.5507, 0.5767, 0.7744], ["O", 0.335, 0.175, 0.9624], ["N", 0.0729, 0.118, 0.8972], ["O", 0.6055, 0.322, 0.8515], ["N", 0.8751, 0.1946, 0.954], ["Nb", 0.4841, 0.6739, 0.6686], ["Zr", 0.81, 0.8533, 0.6707], ["Zr", 0.705, 0.7035, 0.9362], ["O", 0.4316, 0.2793, 0.906], ["Nb", 0.7363, 0.939, 0.7702], ["O", 0.4394, 0.5533, 0.7381], ["Zr", 0.0865, 0.7019, 0.8718], ["Nb", 0.1543, 0.5191, 0.663], ["O", 0.1622, 0.8184, 0.6428], ["Zr", 0.8416, 0.7233, 0.8208], ["Nb", 0.0162, 0.6721, 0.9387]]}, "structure_after_r2scan": {"lattice_angstrom": [[9.567, 5.524, 0.0], [-9.567, 5.524, 0.0], [0.0, 0.0, 46.438]], "sites_fractional": [["Ga", 0.9964, 0.4971, 0.6012], ["Ga", 0.1637, 0.8291, 0.6037], ["Ga", 0.9962, 0.999, 0.6051], ["Ga", 0.1623, 0.3306, 0.6023], ["Ga", 0.3301, 0.6654, 0.6029], ["Ga", 0.3312, 0.1647, 0.6065], ["Ga", 0.4994, 0.4981, 0.6037], ["Ga", 0.6622, 0.8305, 0.6036], ["Ga", 0.4961, 0.9965, 0.6024], ["Ga", 0.6651, 0.3334, 0.6045], ["Ga", 0.8349, 0.6687, 0.6076], ["Ga", 0.8283, 0.1649, 0.6051], ["N", 0.1647, 0.6646, 0.5889], ["N", 0.3294, 0.9988, 0.5908], ["N", 0.1648, 0.1635, 0.5912], ["N", 0.3319, 0.4977, 0.5903], ["N", 0.4976, 0.8307, 0.5896], ["N", 0.4956, 0.3298, 0.5908], ["N", 0.668, 0.6662, 0.5908], ["N", 0.8293, 0.9979, 0.5908], ["N", 0.6633, 0.1654, 0.5901], ["N", 0.831, 0.5024, 0.5906], ["N", 0.9983, 0.8337, 0.5914], ["N", 0.9945, 0.3286, 0.5891], ["Ga", 0.1668, 0.6668, 0.5476], ["Ga", 0.3326, 0.0004, 0.5486], ["Ga", 0.1667, 0.1656, 0.5488], ["Ga", 0.3335, 0.4998, 0.5482], ["Ga", 0.5001, 0.8331, 0.5478], ["Ga", 0.4991, 0.3323, 0.5488], ["Ga", 0.6677, 0.6667, 0.5488], ["Ga", 0.8329, 0.0001, 0.5487], ["Ga", 0.6669, 0.167, 0.5484], ["Ga", 0.8324, 0.501, 0.5486], ["Ga", 0.9991, 0.833, 0.549], ["Ga", 0.9988, 0.3322, 0.5477], ["N", 0.0, 0.5, 0.5345], ["N", 0.1667, 0.8333, 0.5345], ["N", 0.0, 0.0, 0.5345], ["N", 0.1667, 0.3333, 0.5345], ["N", 0.3333, 0.6667, 0.5345], ["N", 0.3333, 0.1667, 0.5345], ["N", 0.5, 0.5, 0.5345], ["N", 0.6667, 0.8333, 0.5345], ["N", 0.5, 0.0, 0.5345], ["N", 0.6667, 0.3333, 0.5345], ["N", 0.8333, 0.6667, 0.5345], ["N", 0.8333, 0.1667, 0.5345], ["Ga", 0.0, 0.5, 0.4923], ["Ga", 0.1667, 0.8333, 0.4923], ["Ga", 0.0, 0.0, 0.4923], ["Ga", 0.1667, 0.3333, 0.4923], ["Ga", 0.3333, 0.6667, 0.4923], ["Ga", 0.3333, 0.1667, 0.4923], ["Ga", 0.5, 0.5, 0.4923], ["Ga", 0.6667, 0.8333, 0.4923], ["Ga", 0.5, 0.0, 0.4923], ["Ga", 0.6667, 0.3333, 0.4923], ["Ga", 0.8333, 0.6667, 0.4923], ["Ga", 0.8333, 0.1667, 0.4923], ["N", 0.1667, 0.6667, 0.4786], ["N", 0.3333, 1.0, 0.4786], ["N", 0.1667, 0.1667, 0.4786], ["N", 0.3333, 0.5, 0.4786], ["N", 0.5, 0.8333, 0.4786], ["N", 0.5, 0.3333, 0.4786], ["N", 0.6667, 0.6667, 0.4786], ["N", 0.8333, 1.0, 0.4786], ["N", 0.6667, 0.1667, 0.4786], ["N", 0.8333, 0.5, 0.4786], ["N", 0.0, 0.8333, 0.4786], ["N", 1.0, 0.3333, 0.4786], ["Ga", 0.1667, 0.6667, 0.4364], ["Ga", 0.3333, 1.0, 0.4364], ["Ga", 0.1667, 0.1667, 0.4364], ["Ga", 0.3333, 0.5, 0.4364], ["Ga", 0.5, 0.8333, 0.4364], ["Ga", 0.5, 0.3333, 0.4364], ["Ga", 0.6667, 0.6667, 0.4364], ["Ga", 0.8333, 1.0, 0.4364], ["Ga", 0.6667, 0.1667, 0.4364], ["Ga", 0.8333, 0.5, 0.4364], ["Ga", 0.0, 0.8333, 0.4364], ["Ga", 1.0, 0.3333, 0.4364], ["N", 0.0, 0.5, 0.4226], ["N", 0.1667, 0.8333, 0.4226], ["N", 0.0, 0.0, 0.4226], ["N", 0.1667, 0.3333, 0.4226], ["N", 0.3333, 0.6667, 0.4226], ["N", 0.3333, 0.1667, 0.4226], ["N", 0.5, 0.5, 0.4226], ["N", 0.6667, 0.8333, 0.4226], ["N", 0.5, 0.0, 0.4226], ["N", 0.6667, 0.3333, 0.4226], ["N", 0.8333, 0.6667, 0.4226], ["N", 0.8333, 0.1667, 0.4226], ["Ga", 0.0, 0.5, 0.3805], ["Ga", 0.1667, 0.8333, 0.3805], ["Ga", 0.0, 0.0, 0.3805], ["Ga", 0.1667, 0.3333, 0.3805], ["Ga", 0.3333, 0.6667, 0.3805], ["Ga", 0.3333, 0.1667, 0.3805], ["Ga", 0.5, 0.5, 0.3805], ["Ga", 0.6667, 0.8333, 0.3805], ["Ga", 0.5, 0.0, 0.3805], ["Ga", 0.6667, 0.3333, 0.3805], ["Ga", 0.8333, 0.6667, 0.3805], ["Ga", 0.8333, 0.1667, 0.3805], ["N", 0.1667, 0.6667, 0.3667], ["N", 0.3333, 1.0, 0.3667], ["N", 0.1667, 0.1667, 0.3667], ["N", 0.3333, 0.5, 0.3667], ["N", 0.5, 0.8333, 0.3667], ["N", 0.5, 0.3333, 0.3667], ["N", 0.6667, 0.6667, 0.3667], ["N", 0.8333, 1.0, 0.3667], ["N", 0.6667, 0.1667, 0.3667], ["N", 0.8333, 0.5, 0.3667], ["N", 0.0, 0.8333, 0.3667], ["N", 1.0, 0.3333, 0.3667], ["H", 0.3333, 1.0, 0.3447], ["H", 0.1667, 0.1667, 0.3447], ["H", 0.3333, 0.5, 0.3447], ["H", 0.5, 0.8333, 0.3447], ["H", 0.6667, 0.6667, 0.3447], ["H", 0.6667, 0.1667, 0.3447], ["H", 0.8333, 0.5, 0.3447], ["H", 0.0, 0.8333, 0.3447], ["H", 1.0, 0.3333, 0.3447], ["Ga", 0.0025, 0.5024, 1.0], ["Ga", 0.1707, 0.836, 0.0012], ["Ga", 0.0022, 0.0007, 0.0012], ["Ga", 0.171, 0.3366, 0.0012], ["Ga", 0.3374, 0.6728, 1.0], ["Ga", 0.3341, 0.1692, 0.0007], ["Ga", 0.5069, 0.5034, 0.9999], ["Ga", 0.6695, 0.836, 0.9998], ["Ga", 0.5028, 0.0029, 0.0016], ["Ga", 0.6697, 0.3331, 0.9994], ["Ga", 0.8378, 0.6681, 0.0011], ["Ga", 0.8401, 0.1681, 0.9958], ["N", 0.1694, 0.668, 0.0143], ["N", 0.3349, 0.0027, 0.0147], ["N", 0.1688, 0.1695, 0.0145], ["N", 0.3396, 0.5049, 0.0131], ["N", 0.5038, 0.8362, 0.0141], ["N", 0.5037, 0.3366, 0.0137], ["N", 0.6715, 0.6686, 0.0138], ["N", 0.8356, 0.0029, 0.0133], ["N", 0.6736, 0.1669, 0.0132], ["N", 0.8347, 0.5011, 0.0141], ["N", 0.0032, 0.8345, 0.0141], ["N", 0.0031, 0.3355, 0.0132], ["Ga", 0.1668, 0.6664, 0.056], ["Ga", 0.3335, 0.0004, 0.0563], ["Ga", 0.1671, 0.1671, 0.0562], ["Ga", 0.3344, 0.5009, 0.0557], ["Ga", 0.5006, 0.8337, 0.056], ["Ga", 0.5009, 0.334, 0.0557], ["Ga", 0.6673, 0.6669, 0.0559], ["Ga", 0.8333, 0.0013, 0.0553], ["Ga", 0.6686, 0.1669, 0.0553], ["Ga", 0.8332, 0.4998, 0.0559], ["Ga", 0.0004, 0.8335, 0.0562], ["Ga", 0.9994, 0.3329, 0.0553], ["N", 0.0, 0.5, 0.0697], ["N", 0.1667, 0.8333, 0.0697], ["N", 0.0, 0.0, 0.0697], ["N", 0.1667, 0.3333, 0.0697], ["N", 0.3333, 0.6667, 0.0697], ["N", 0.3333, 0.1667, 0.0697], ["N", 0.5, 0.5, 0.0697], ["N", 0.6667, 0.8333, 0.0697], ["N", 0.5, 0.0, 0.0697], ["N", 0.6667, 0.3333, 0.0697], ["N", 0.8333, 0.6667, 0.0697], ["N", 0.8333, 0.1667, 0.0697], ["Ga", 0.0, 0.5, 0.1119], ["Ga", 0.1667, 0.8333, 0.1119], ["Ga", 0.0, 0.0, 0.1119], ["Ga", 0.1667, 0.3333, 0.1119], ["Ga", 0.3333, 0.6667, 0.1119], ["Ga", 0.3333, 0.1667, 0.1119], ["Ga", 0.5, 0.5, 0.1119], ["Ga", 0.6667, 0.8333, 0.1119], ["Ga", 0.5, 0.0, 0.1119], ["Ga", 0.6667, 0.3333, 0.1119], ["Ga", 0.8333, 0.6667, 0.1119], ["Ga", 0.8333, 0.1667, 0.1119], ["N", 0.1667, 0.6667, 0.1256], ["N", 0.3333, 1.0, 0.1256], ["N", 0.1667, 0.1667, 0.1256], ["N", 0.3333, 0.5, 0.1256], ["N", 0.5, 0.8333, 0.1256], ["N", 0.5, 0.3333, 0.1256], ["N", 0.6667, 0.6667, 0.1256], ["N", 0.8333, 1.0, 0.1256], ["N", 0.6667, 0.1667, 0.1256], ["N", 0.8333, 0.5, 0.1256], ["N", 0.0, 0.8333, 0.1256], ["N", 1.0, 0.3333, 0.1256], ["Ga", 0.1667, 0.6667, 0.1678], ["Ga", 0.3333, 1.0, 0.1678], ["Ga", 0.1667, 0.1667, 0.1678], ["Ga", 0.3333, 0.5, 0.1678], ["Ga", 0.5, 0.8333, 0.1678], ["Ga", 0.5, 0.3333, 0.1678], ["Ga", 0.6667, 0.6667, 0.1678], ["Ga", 0.8333, 1.0, 0.1678], ["Ga", 0.6667, 0.1667, 0.1678], ["Ga", 0.8333, 0.5, 0.1678], ["Ga", 0.0, 0.8333, 0.1678], ["Ga", 1.0, 0.3333, 0.1678], ["N", 0.0, 0.5, 0.1816], ["N", 0.1667, 0.8333, 0.1816], ["N", 0.0, 0.0, 0.1816], ["N", 0.1667, 0.3333, 0.1816], ["N", 0.3333, 0.6667, 0.1816], ["N", 0.3333, 0.1667, 0.1816], ["N", 0.5, 0.5, 0.1816], ["N", 0.6667, 0.8333, 0.1816], ["N", 0.5, 0.0, 0.1816], ["N", 0.6667, 0.3333, 0.1816], ["N", 0.8333, 0.6667, 0.1816], ["N", 0.8333, 0.1667, 0.1816], ["Ga", 0.0, 0.5, 0.2237], ["Ga", 0.1667, 0.8333, 0.2237], ["Ga", 0.0, 0.0, 0.2237], ["Ga", 0.1667, 0.3333, 0.2237], ["Ga", 0.3333, 0.6667, 0.2237], ["Ga", 0.3333, 0.1667, 0.2237], ["Ga", 0.5, 0.5, 0.2237], ["Ga", 0.6667, 0.8333, 0.2237], ["Ga", 0.5, 0.0, 0.2237], ["Ga", 0.6667, 0.3333, 0.2237], ["Ga", 0.8333, 0.6667, 0.2237], ["Ga", 0.8333, 0.1667, 0.2237], ["N", 0.1667, 0.6667, 0.2375], ["N", 0.3333, 1.0, 0.2375], ["N", 0.1667, 0.1667, 0.2375], ["N", 0.3333, 0.5, 0.2375], ["N", 0.5, 0.8333, 0.2375], ["N", 0.5, 0.3333, 0.2375], ["N", 0.6667, 0.6667, 0.2375], ["N", 0.8333, 1.0, 0.2375], ["N", 0.6667, 0.1667, 0.2375], ["N", 0.8333, 0.5, 0.2375], ["N", 0.0, 0.8333, 0.2375], ["N", 1.0, 0.3333, 0.2375], ["H", 0.3333, 1.0, 0.2595], ["H", 0.1667, 0.1667, 0.2595], ["H", 0.3333, 0.5, 0.2595], ["H", 0.5, 0.8333, 0.2595], ["H", 0.6667, 0.6667, 0.2595], ["H", 0.6667, 0.1667, 0.2595], ["H", 0.8333, 0.5, 0.2595], ["H", 0.0, 0.8333, 0.2595], ["H", 1.0, 0.3333, 0.2595], ["O", 0.6428, 0.81, 0.6444], ["N", 0.4457, 0.7606, 0.6973], ["O", 0.0127, 0.4942, 0.6406], ["O", 0.6838, 0.5064, 0.7523], ["O", 0.4129, 0.9887, 0.9091], ["N", 0.3582, 0.4088, 0.8517], ["Zr", 0.9791, 0.1793, 0.6672], ["Zr", 0.8278, 0.328, 0.9365], ["N", 0.4574, 0.038, 0.6946], ["Zr", 0.028, 0.5, 0.7234], ["O", 0.2169, 0.5449, 0.7414], ["N", 0.1709, 0.8203, 0.9596], ["Zr", 0.0398, 0.1625, 0.9389], ["O", 0.9169, 0.0572, 0.7558], ["N", 0.3459, 0.6864, 0.9585], ["N", 0.8138, 0.1578, 0.6462], ["O", 0.0554, 0.6856, 0.7398], ["Zr", 0.9544, 0.9014, 0.8802], ["O", 0.7779, 0.8507, 0.9055], ["Zr", 0.4629, 0.3405, 0.826], ["O", 0.3254, 0.1601, 0.6467], ["O", 0.4798, 0.7088, 0.7805], ["O", 0.0576, 0.9147, 0.7537], ["Nb", 0.4166, 0.7285, 0.7393], ["O", 0.1804, 0.6968, 0.913], ["Zr", 0.2529, 0.393, 0.7197], ["O", 0.2554, 0.4041, 0.9041], ["Zr", 0.4515, 0.8319, 0.8132], ["N", 0.334, 0.6636, 0.644], ["N", 0.1477, 0.6421, 0.6885], ["Nb", 0.5443, 0.0408, 0.7301], ["O", 0.5161, 0.5269, 0.9584], ["O", 0.6779, 0.2525, 0.902], ["O", 0.0155, 0.0124, 0.962], ["O", 0.8531, 0.6815, 0.9592], ["O", 0.4481, 0.9993, 0.8333], ["O", 0.6618, 0.967, 0.8025], ["O", 0.8824, 0.0229, 0.6972], ["O", 0.9709, 0.0023, 0.6452], ["Zr", 0.4854, 0.1725, 0.9384], ["Zr", 0.728, 0.4476, 0.8811], ["Nb", 0.7075, 0.3686, 0.7281], ["O", 0.5606, 0.1867, 0.7517], ["O", 0.9129, 0.4991, 0.9044], ["O", 0.4708, 0.6625, 0.9027], ["Zr", 0.35, 0.5207, 0.9398], ["O", 0.663, 0.5521, 0.9023], ["Nb", 0.2411, 0.964, 0.832], ["O", 0.6364, 0.5418, 0.817], ["N", 0.9811, 0.5121, 0.9595], ["O", 0.86, 0.3866, 0.7495], ["O", 0.5197, 0.5117, 0.6435], ["N", 0.8366, 0.5206, 0.7029], ["Zr", 0.6622, 0.4877, 0.6688], ["Zr", 0.1783, 0.8287, 0.7707], ["O", 0.5385, 0.3285, 0.6995], ["Zr", 0.2724, 0.2391, 0.8831], ["Zr", 0.6284, 0.8284, 0.8746], ["O", 0.4116, 0.3651, 0.7872], ["Nb", 0.3345, 0.5509, 0.8688], ["N", 0.3627, 0.8631, 0.748], ["O", 0.6421, 0.6621, 0.6891], ["N", 0.3193, 0.1406, 0.8494], ["N", 0.8463, 0.684, 0.6496], ["O", 0.1367, 0.3258, 0.6419], ["N", 0.6676, 0.3115, 0.9593], ["Nb", 0.0144, 0.013, 0.7264], ["O", 0.7148, 0.2039, 0.7073], ["Zr", 0.3317, 0.1362, 0.6873], ["O", 0.673, 0.8172, 0.9611], ["Zr", 0.6467, 0.1627, 0.6646], ["O", 0.4702, 0.9934, 0.9619], ["N", 0.0644, 0.3629, 0.697], ["O", 0.197, 0.9222, 0.6897], ["O", 0.9846, 0.7634, 0.902], ["N", 0.6225, 0.9118, 0.7391], ["O", 0.3314, 0.4774, 0.6828], ["Nb", 0.3275, 0.8312, 0.9391], ["N", 0.187, 0.1751, 0.7129], ["O", 0.2487, 0.0099, 0.7933], ["O", 0.1583, 0.533, 0.8622], ["O", 0.4892, 0.9861, 0.6423], ["N", 0.7592, 0.7606, 0.7764], ["Zr", 0.8765, 0.6948, 0.7458], ["N", 0.663, 0.3333, 0.645], ["Zr", 0.0164, 0.7262, 0.6781], ["Zr", 0.5189, 0.104, 0.8723], ["O", 0.0329, 0.8837, 0.8395], ["O", 0.1928, 0.3449, 0.9606], ["O", 0.2194, 0.8305, 0.8624], ["O", 0.6309, 0.0037, 0.8733], ["O", 0.7815, 0.825, 0.8499], ["Zr", 0.3304, 0.8453, 0.6713], ["N", 0.4584, 0.7145, 0.8464], ["O", 0.9626, 0.7018, 0.7893], ["O", 0.877, 0.5904, 0.8519], ["O", 0.2488, 0.7761, 0.8059], ["N", 0.9225, 0.8177, 0.7069], ["Zr", 0.5507, 0.558, 0.7743], ["O", 0.3417, 0.1742, 0.9615], ["N", 0.071, 0.0985, 0.8969], ["O", 0.6044, 0.3034, 0.8507], ["N", 0.8792, 0.1894, 0.9543], ["Nb", 0.4847, 0.6586, 0.6686], ["Zr", 0.8118, 0.8414, 0.6711], ["Zr", 0.7032, 0.6959, 0.936], ["O", 0.4325, 0.2423, 0.9023], ["Nb", 0.7367, 0.9232, 0.7709], ["O", 0.4428, 0.5395, 0.7375], ["Zr", 0.0698, 0.649, 0.8729], ["Nb", 0.1563, 0.5066, 0.6631], ["O", 0.1633, 0.8058, 0.6429], ["Zr", 0.8384, 0.7111, 0.8191], ["Nb", 0.0128, 0.6699, 0.9388]]}, "definitions": "The barrier for holes is the channel's valence edge less the insulator's, and that for electrons is the insulator's conduction edge less the channel's. By our own rule, the glass's valence edge passes over one filled level for every 20 anions, which in oxides usually puts it 0.2 to 0.7 eV under the highest, and with nitrogen can put it further. Its conduction edge passes over up to as many empty levels that are spread over fewer than ten atoms.", "run_times": ["r²SCAN and HSE06 on the channel's crystal (4 atoms): 11 s on 16 vCPUs (Intel Xeon).", "melt, quench and vibrations of the glass with PET-MAD, 6 runs (106 atoms): 2,060 to 2,138 s each on 4 vCPUs (AMD EPYC).", "r²SCAN relaxation of the glass in the DFT code, 6 runs (106 atoms): 208 to 1,317 s each on 16 vCPUs (AMD EPYC, Intel Xeon).", "levels of the glass in the DFT code, once with HSE06 and twice with dielectric-dependent PBE0, 6 runs (106 atoms): 224 to 548 s each on 16 vCPUs (AMD EPYC, Intel Xeon).", "melt and quench of the insulator on the channel with PET-MAD, 10 runs (282 atoms): 804 to 4,902 s each on 16 vCPUs (AMD EPYC, Intel Xeon).", "r²SCAN relaxation of the stack in the DFT code, 10 runs (372 atoms): 302 to 937 s each on 16 vCPUs (AMD EPYC, Intel Xeon)."]}